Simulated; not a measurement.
{"title": "Al(CH₃)₃(g) + H* → Al(CH₃)₂* + CH₄(g), at a surface N atom on H-covered GaN(000-1)", "sort": "exchange with a surface group", "process": "epitaxy on GaN from the vapour, or its doping, pretreatment or contamination", "equation": "Al(CH₃)₃(g) + H* → Al(CH₃)₂* + CH₄(g)", "surface": "H-covered GaN(000-1): the face that ends in N. Three top atoms in four bear H. The site is a surface N atom. In the equation, * marks a group on the surface.", "molecules": ["trimethylaluminium"], "series": [{"series": "exchange with a surface group, as the face changes (reaction: Al(CH₃)₃(g) + H* → Al(CH₃)₂* + CH₄(g); crystal: GaN; cover of the other sites: H)", "what_changes": "the face", "here": "(000-1), at a surface N atom, with one top atom in four uncovered"}, {"series": "exchange with a surface group, as the reaction changes (crystal: GaN; face: (000-1); cover of the other sites: H; at a surface N atom, with one top atom in four uncovered)", "what_changes": "the reaction", "here": "Al(CH₃)₃(g) + H* → Al(CH₃)₂* + CH₄(g)"}, {"series": "exchange with a surface group, as the crystal changes (reaction: Al(CH₃)₃(g) + H* → Al(CH₃)₂* + CH₄(g); face: (000-1); cover of the other sites: H)", "what_changes": "the crystal", "here": "GaN, at a surface N atom, with one top atom in four uncovered"}], "method": {"slab": "The slab has 8 atomic layers, and was built at the bulk's r²SCAN+rVV10 lattice constants. Its lowest two layers are held, as is the underside's ending of H on three dangling bonds in four and NH₃ on the fourth. The top's reconstruction and cover were chosen, and weren't tested against others. For this record DFT relaxed all but the 45 held atoms of the slab's 126 (Ga₄₈N₅₁H₂₇), in a periodic cell of 11.01 by 11.01 Å at 120° (1.05 nm²) that is 27.5 Å high.", "dft": "Plane-wave PAW DFT in our DFT code, with a cutoff of 510 eV (around which the plane waves fade out), a 2×2 mesh of k-points shifted from Γ by 0.5 and 0.5 of a step, Gaussian smearing of 0.02 eV and a dipole correction. Each gas is one molecule in a box, at the same cutoff. Structures were converged on r²SCAN+rVV10's own forces, to 0.03 eV/Å unless a doubt says otherwise, by our optimiser, in which a learned potential only chooses the next point. Each energy is then a single point with a search for lower electronic states, magnetic ones included. The values in HSE06-D3(BJ), rev-vdW-DF2, RPBE and ωB97M-V are such single points on r²SCAN+rVV10's structures, and not those methods' own minima or saddles. RPBE has no dispersion term, so can put a state that dispersion binds, as it does a large adsorbed molecule, far too high.", "search": "Paths were searched with the potential PET-MAD (PET-MAD-S 1.6, learned from r²SCAN without spin), with D3(BJ) added. From 1 choice of reacting atoms it relaxed 112 poses with the bonds half made, tried to climb from 16 of them to saddles, and drove the bonds from 10 other starts, and found 25 paths, repeats included. 2 of the lowest paths were then tried in DFT. The record gives one that runs downhill from the gas if there is one, and otherwise the lowest, preferring those without side reactions. Each saddle has a negative curvature in DFT, and was followed down on both sides. A lower path, or another reaction altogether, may exist. Any barrier between the gas and the path's start wasn't searched for in DFT.", "zero_point_terms": "They are harmonic, from the vibrations of 18 atoms at and around the reacting bonds, with all the others held. Each is for r²SCAN+rVV10's own states, and needn't suit a method whose value is between others.", "warnings": "The optimiser's points go through the program's interface for dynamics, which can warn of a trajectory's energy whenever the search jumps to an unrelated structure. A real change of electronic state at a given structure shows against its single point, and is then listed as a doubt."}, "known_errors": ["This sort of step hasn't been checked against measurements. Where 17 of our saddles' energies from the gas were set against experiments, mostly for small molecules on silicon and metals, r²SCAN+rVV10 was off by 0.38 eV on average (70% of their mean size), and too low in 16. On the same structures the error was 0.30 eV (55%) in rev-vdW-DF2, 0.28 eV (51%) in RPBE.", "In 94 random steps of this kind, a second search with two to four times the tries found a path more than 0.1 eV lower, or one with no barrier, in 6, where barriers averaged 1.0 eV. Six slower ones hadn't ended, and neither search can find a mechanism that wasn't among its routes.", "On our structures, mostly of non-metals, VASP's single points repeated 133 of r²SCAN+rVV10's barriers to 0.008 eV on average (1% of their mean size), and 159 reaction energies to 0.012 eV (1%). A finer k-mesh moved such values by under 0.01 eV on average (under 1%), and by 0.17 eV at most.", "Energies are electronic ones, extrapolated to no smearing, with no zero-point, thermal or entropy terms and no spin–orbit coupling. They hold for this slab and coverage, and the slab's size wasn't varied for this case."], "reacting_bonds": {"site_and_mechanism": "the molecule's C atom bonds to the surface group's H atom, and the rest of the molecule stays on the surface", "bonds_to_form": ["C128–H125"], "bonds_to_break": ["Al127–C128", "N5–H125"], "pairs_that_the_search_drew_together": ["Al127–N5"]}, "outcome": "One saddle was found on the path.", "values": [{"quantity": "barrier", "definition": "The energy of the saddle less that of the path's start.", "eV": {"r²SCAN+rVV10": 1.38, "HSE06-D3(BJ)": 1.47, "rev-vdW-DF2": 1.28, "RPBE": 1.28, "ωB97M-V": 1.58}, "agreement": "The slab's 4 methods with dispersion span 0.30 eV, or 22% of r²SCAN+rVV10's value.", "zero_point_term_to_add_eV": {"r²SCAN+rVV10": -0.12}}, {"quantity": "saddle's energy from the gas", "definition": "The energy of the saddle less that of the reactants apart. It's negative where the saddle lies below the gas's level.", "eV": {"r²SCAN+rVV10": -0.93, "HSE06-D3(BJ)": -1.03, "rev-vdW-DF2": -0.76, "RPBE": 0.31, "ωB97M-V": -0.8}, "agreement": "The slab's 4 methods with dispersion agree on the sign, and span 0.27 eV, or 29% of r²SCAN+rVV10's value. RPBE, without dispersion, has the opposite sign to r²SCAN+rVV10.", "zero_point_term_to_add_eV": {"r²SCAN+rVV10": -0.03}}, {"quantity": "reverse barrier", "definition": "The energy of the saddle less that of the path's end.", "eV": {"r²SCAN+rVV10": 0.96, "HSE06-D3(BJ)": 1.02, "rev-vdW-DF2": 0.99, "RPBE": 1.21, "ωB97M-V": 1.1}, "agreement": "The slab's 4 methods with dispersion span 0.14 eV, or 15% of r²SCAN+rVV10's value.", "zero_point_term_to_add_eV": {"r²SCAN+rVV10": -0.1}}, {"quantity": "adsorption energy", "definition": "The energy of the path's start less that of the reactants apart. It's negative where the gas binds, before it reacts. Only places near the reacting sites were searched.", "eV": {"r²SCAN+rVV10": -2.31, "HSE06-D3(BJ)": -2.5, "rev-vdW-DF2": -2.05, "RPBE": -0.97, "ωB97M-V": -2.38}, "agreement": "The slab's 4 methods with dispersion agree on the sign, and span 0.45 eV, or 19% of r²SCAN+rVV10's value. RPBE, without dispersion, has the same sign as r²SCAN+rVV10.", "zero_point_term_to_add_eV": {"r²SCAN+rVV10": 0.09}}, {"quantity": "reaction energy", "definition": "The energy of the products apart less that of the reactants apart. It's negative where the step releases energy. The surface after was relaxed from this path's end, and may not be in its lowest form.", "eV": {"r²SCAN+rVV10": -1.68, "HSE06-D3(BJ)": -1.81, "rev-vdW-DF2": -1.57, "RPBE": -0.96, "ωB97M-V": -1.68}, "agreement": "The slab's 4 methods with dispersion agree on the sign, and span 0.24 eV, or 14% of r²SCAN+rVV10's value. RPBE, without dispersion, has the same sign as r²SCAN+rVV10.", "zero_point_term_to_add_eV": {"r²SCAN+rVV10": 0.02}}, {"quantity": "reaction energy before anything leaves", "definition": "The energy of the path's end less that of the reactants apart.", "eV": {"r²SCAN+rVV10": -1.88, "HSE06-D3(BJ)": -2.05, "rev-vdW-DF2": -1.76, "RPBE": -0.9, "ωB97M-V": -1.9}, "agreement": "The slab's 4 methods with dispersion agree on the sign, and span 0.29 eV, or 15% of r²SCAN+rVV10's value. RPBE, without dispersion, has the same sign as r²SCAN+rVV10.", "zero_point_term_to_add_eV": {"r²SCAN+rVV10": 0.06}}, {"quantity": "desorption energy of what leaves", "definition": "The energy of the products apart less that of the path's end. It includes the surface's relaxation afterwards, and no barrier to it was searched for.", "eV": {"r²SCAN+rVV10": 0.2, "HSE06-D3(BJ)": 0.24, "rev-vdW-DF2": 0.18, "RPBE": -0.06, "ωB97M-V": 0.22}, "agreement": "The slab's 4 methods with dispersion agree on the sign, and span 0.06 eV, or 30% of r²SCAN+rVV10's value. RPBE, without dispersion, has the opposite sign to r²SCAN+rVV10.", "zero_point_term_to_add_eV": {"r²SCAN+rVV10": -0.04}}], "rate_constants": {"about": "log₁₀ of rates in s⁻¹ over one saddle at one site, by harmonic transition-state theory. Each takes its method's energies, and r²SCAN+rVV10's quantum vibrations of the atoms that the zero-point terms cover, with those under 50 cm⁻¹ raised to that. The spread is that of the methods with dispersion. It isn't the whole error, since tunnelling, other paths, anharmonic motion and the other atoms' entropy are left out. None is given where a barrier is too low for the theory, or from a molecule that the method binds by under 3kT. They haven't been checked against measurements, and aren't rates of growth or etching.", "tables": [{"of": "From the gas over the saddle. It's for a free site and an ideal gas at 1 Torr, and holds while adsorbed molecules mostly desorb again. None is given where they would mostly fill the site.", "rates": [{"celsius": 700, "log10_per_second": {"r²SCAN+rVV10": 3.9, "HSE06-D3(BJ)": 4.5, "rev-vdW-DF2": 3.1, "RPBE": -2.5, "ωB97M-V": 3.3}, "spread_in_decades": 1.4}, {"celsius": 900, "log10_per_second": {"r²SCAN+rVV10": 3.2, "HSE06-D3(BJ)": 3.7, "rev-vdW-DF2": 2.5, "RPBE": -2.1, "ωB97M-V": 2.7}, "spread_in_decades": 1.2}, {"celsius": 1100, "log10_per_second": {"r²SCAN+rVV10": 2.7, "HSE06-D3(BJ)": 3.1, "rev-vdW-DF2": 2.1, "RPBE": -1.8, "ωB97M-V": 2.3}, "spread_in_decades": 1.0}]}, {"of": "From the path's start over the saddle. The molecule can desorb instead, so this doesn't rank gases by how readily they react.", "rates": [{"celsius": 700, "log10_per_second": {"r²SCAN+rVV10": 6.6, "HSE06-D3(BJ)": 6.2, "rev-vdW-DF2": 7.1, "RPBE": 7.1, "ωB97M-V": 5.6}, "spread_in_decades": 1.5}, {"celsius": 900, "log10_per_second": {"r²SCAN+rVV10": 7.8, "HSE06-D3(BJ)": 7.4, "rev-vdW-DF2": 8.2, "RPBE": 8.2, "ωB97M-V": 7.0}, "spread_in_decades": 1.2}, {"celsius": 1100, "log10_per_second": {"r²SCAN+rVV10": 8.6, "HSE06-D3(BJ)": 8.3, "rev-vdW-DF2": 9.0, "RPBE": 9.0, "ωB97M-V": 7.9}, "spread_in_decades": 1.1}]}]}, "states": {"about": "All of these are r²SCAN+rVV10's, unless a key names another method. An atom's number is its place in the cell, and a bonded neighbour is any atom within about 1.3 times the sum of the covalent radii, which at a saddle can be a mere contact. Energies count from the surface before the step, with any arriving gas far away. An imaginary wavenumber is from DFT's curvature along a direction that the optimiser's model gave, so its size is a lower limit. Stiff vibrations are the harmonic ones above 1300 cm⁻¹, of the atoms around the reacting bonds alone. A slab's gap and edges are those of the whole thin slab at its k-points, surface states and underside included, so they aren't the material's own. Those points omit Γ, so they can overstate even the slab's gap, and serve only to compare states. Where a molecule has no bound empty level, its LUMO is a state of its box. The dipole is the whole cell's, and is positive where its positive end is on top.", "in_order": [{"state": "the surface before the step", "is": "a minimum", "lengths_Å": {"N5–H125": 1.02}, "stiff_vibrations_per_cm": [3454], "bonded_neighbours_Å": {"N5": "H125 1.02, Ga18 1.94, Ga15 1.96, Ga19 1.96", "H125": "N5 1.02"}, "bader_charges_e": {"N5": -1.47, "H125": 0.35}, "gap_eV": {"r²SCAN+rVV10": 3.11, "HSE06-D3(BJ)": 3.84}, "band_edges_from_the_vacuum_eV": {"r²SCAN+rVV10": {"highest_filled": -4.45, "lowest_empty": -1.34}, "HSE06-D3(BJ)": {"highest_filled": -4.94, "lowest_empty": -1.1}}, "dipole_e_Å": 0.14}, {"state": "the arriving gas", "is": "a molecule of AlC₃H₉", "lengths_Å": {"Al127–C128": 1.95}, "bonded_neighbours_Å": {"Al127": "C136 1.95, C132 1.95, C128 1.95", "C128": "H130 1.09, H131 1.09, H129 1.10, Al127 1.95"}, "bader_charges_e": {"Al127": 2.35, "C128": -0.75}, "homo_lumo_gap_eV": {"r²SCAN+rVV10": 5.76, "HSE06-D3(BJ)": 6.41}}, {"state": "the path's start", "is": "a minimum", "energy_eV": -2.31, "lengths_Å": {"C128–H125": 2.32, "Al127–C128": 2.01, "N5–H125": 1.02, "Al127–N5": 3.82}, "bonded_neighbours_Å": {"N5": "H125 1.02, Ga18 1.93, Ga15 1.94, Ga19 1.95", "H125": "N5 1.02", "Al127": "N1 1.97, C132 2.01, C128 2.01, C136 2.01", "C128": "H131 1.10, H129 1.10, H130 1.10, Al127 2.01"}, "bader_charges_e": {"N5": -1.5, "H125": 0.39, "Al127": 2.42, "C128": -0.67, "sum over the atoms from the gas": 0.0}, "gap_eV": {"r²SCAN+rVV10": 3.16, "HSE06-D3(BJ)": 4.03}, "dipole_e_Å": -0.57, "other_bonds_since_the_reactants": "N1–Al127 formed"}, {"state": "the saddle", "is": "a saddle", "energy_eV": -0.93, "lengths_Å": {"C128–H125": 1.28, "Al127–C128": 2.29, "N5–H125": 1.52, "Al127–N5": 3.47}, "angles_deg": {"Al127–C128–H125": 77, "N5–H125–C128": 161}, "imaginary_wavenumber_per_cm": 943, "bonded_neighbours_Å": {"N5": "Ga15 1.89, Ga18 1.89, Ga19 1.92", "H125": "C128 1.28", "Al127": "N1 1.88, C136 1.98, C132 1.98, C128 2.29", "C128": "H131 1.09, H130 1.09, H129 1.10, H125 1.28, Al127 2.29"}, "bader_charges_e": {"N5": -1.61, "H125": 0.34, "Al127": 2.42, "C128": -0.51}, "gap_eV": {"r²SCAN+rVV10": 3.05, "HSE06-D3(BJ)": 3.85}, "dipole_e_Å": -0.1, "other_bonds_since_the_reactants": "N1–Al127 formed"}, {"state": "the path's end", "is": "a minimum", "energy_eV": -1.88, "lengths_Å": {"C128–H125": 1.09, "Al127–C128": 5.32, "N5–H125": 4.22, "Al127–N5": 2.01}, "bonded_neighbours_Å": {"N5": "Ga18 1.93, Ga15 1.94, Ga19 1.99, Al127 2.01", "H125": "C128 1.09", "Al127": "C132 1.99, C136 2.00, N5 2.01, N1 2.03", "C128": "H129 1.09, H131 1.09, H125 1.09, H130 1.09"}, "bader_charges_e": {"N5": -1.82, "H125": 0.04, "Al127": 2.42, "C128": -0.02}, "gap_eV": {"r²SCAN+rVV10": 3.1, "HSE06-D3(BJ)": 3.94}, "dipole_e_Å": -0.28, "other_bonds_since_the_reactants": "N1–Al127 formed"}, {"state": "the surface after the step", "is": "a minimum", "lengths_Å": {"Al127–N5": 2.01}, "bonded_neighbours_Å": {"N5": "Ga18 1.93, Ga15 1.94, Ga19 1.99, Al127 2.01", "Al127": "C132 1.99, C136 2.00, N5 2.01, N1 2.03"}, "bader_charges_e": {"N5": -1.82, "Al127": 2.42}, "gap_eV": {"r²SCAN+rVV10": 3.07, "HSE06-D3(BJ)": 3.9}, "band_edges_from_the_vacuum_eV": {"r²SCAN+rVV10": {"highest_filled": -5.05, "lowest_empty": -1.98}, "HSE06-D3(BJ)": {"highest_filled": -5.57, "lowest_empty": -1.67}}, "dipole_e_Å": -0.29, "other_bonds_since_the_reactants": "N1–Al127 formed"}, {"state": "the leaving gas", "is": "a molecule of CH₄", "lengths_Å": {"C128–H125": 1.09}, "bonded_neighbours_Å": {"H125": "C128 1.09", "C128": "H131 1.09, H125 1.09, H130 1.09, H129 1.09"}, "bader_charges_e": {"H125": -0.01, "C128": 0.02}, "homo_lumo_gap_eV": {"r²SCAN+rVV10": 9.73, "HSE06-D3(BJ)": 10.18}}]}, "structures": {"about": "Positions in Å of the reacting groups and the atoms that hold them, with the vacuum along +z. The slab is periodic in its plane, so two bonded atoms may be printed a cell apart. The minima and saddles are r²SCAN+rVV10's.", "the path's start": "N1 1.83 0.00 16.76; N5 1.84 3.18 16.61; Ga15 0.94 1.56 16.05; Ga18 3.67 3.19 16.01; Ga19 0.95 4.83 16.05; H125 1.84 3.17 17.63; Al127 1.83 0.00 18.73; C128 1.47 1.83 19.48; H129 1.30 1.66 20.55; H130 2.32 2.52 19.44; H131 0.59 2.38 19.13; C132 3.60 -0.60 19.48; H133 3.54 -0.36 20.55; H134 3.77 -1.68 19.44; H135 4.52 -0.11 19.13; C136 0.44 -1.23 19.48; H137 0.39 -2.27 19.13; H138 0.67 -1.29 20.55; H139 -0.59 -0.84 19.44", "the saddle": "N1 1.83 0.04 16.75; N5 1.84 3.13 16.68; Ga15 0.94 1.63 15.98; Ga18 3.61 3.18 16.03; Ga19 0.99 4.76 16.13; H125 1.84 2.54 18.07; Al127 1.84 0.25 18.62; C128 1.71 2.42 19.34; H129 2.00 1.73 20.14; H130 2.34 3.29 19.52; H131 0.67 2.71 19.53; C132 3.48 -0.38 19.53; H133 3.41 -0.15 20.60; H134 3.55 -1.47 19.48; H135 4.44 0.02 19.19; C136 0.21 -0.38 19.55; H137 0.13 -1.48 19.51; H138 0.28 -0.14 20.61; H139 -0.75 0.02 19.20", "the path's end": "N1 1.84 0.16 16.77; N5 1.84 3.02 16.79; Ga15 0.88 1.61 15.85; Ga18 3.62 3.16 16.04; Ga19 1.00 4.72 16.20; H125 0.43 6.32 18.99; Al127 1.90 1.60 18.21; C128 -0.26 6.18 19.82; H129 0.03 6.81 20.66; H130 -1.28 6.44 19.52; H131 -0.25 5.13 20.13; C132 3.49 1.51 19.41; H133 4.16 2.38 19.38; H134 3.12 1.46 20.44; H135 4.12 0.62 19.29; C136 0.29 1.62 19.39; H137 -0.32 0.71 19.34; H138 0.63 1.69 20.42; H139 -0.39 2.47 19.24"}, "run_times": ["relaxations with the learned potential PET-MAD and D3(BJ) (126 atoms): 21 s on 8 vCPUs (Intel Xeon).", "search for the step's paths with the learned potential PET-MAD and D3(BJ) (139 atoms): 3,112 s on 16 vCPUs (AMD EPYC).", "r²SCAN+rVV10 relaxation in our DFT code, with the learned potential PET-MAD choosing the steps, 3 runs (126 to 139 atoms): 48 to 78 s each on 16 vCPUs (AMD EPYC, Intel Xeon).", "r²SCAN+rVV10 single point in our DFT code, with a search for lower electronic states, 6 runs (126 to 139 atoms): 164 to 427 s each on 16 vCPUs (AMD EPYC, AMD EPYC 9755, Intel Xeon).", "r²SCAN+rVV10 relaxation of a molecule in our DFT code, with the learned potential PET-MAD choosing the steps, 2 runs (5 to 13 atoms): 23 to 35 s each on 8 vCPUs (AMD EPYC, AMD EPYC 9755).", "r²SCAN+rVV10 single point of a molecule in our DFT code, with a search for lower electronic states, 2 runs (5 to 13 atoms): 24 to 42 s each on 8 vCPUs (AMD EPYC, AMD EPYC 9755).", "r²SCAN+rVV10 search for saddles and their ends in our DFT code, with the learned potential PET-MAD choosing the steps (139 atoms): 1,451 s on 16 vCPUs (Intel Xeon).", "rev-vdW-DF2 single point of a molecule in our DFT code, with a search for lower electronic states, 2 runs (5 to 13 atoms): 16 to 23 s each on 8 vCPUs (AMD EPYC, AMD EPYC 9755).", "RPBE single point of a molecule in our DFT code, with a search for lower electronic states, 2 runs (5 to 13 atoms): 10 to 12 s each on 8 vCPUs (AMD EPYC, AMD EPYC 9755).", "HSE06-D3(BJ) single point of a molecule in our DFT code, with a search for lower electronic states, 2 runs (5 to 13 atoms): 24 s each on 8 vCPUs (AMD EPYC, AMD EPYC 9755).", "ωB97M-V single point of a molecule in our DFT code, with a search for lower electronic states, 2 runs (5 to 13 atoms): 51 to 81 s each on 8 vCPUs (AMD EPYC, AMD EPYC 9755).", "rev-vdW-DF2 single point in our DFT code, with a search for lower electronic states (126 atoms): 146 s on 16 vCPUs (AMD EPYC).", "RPBE single point in our DFT code, with a search for lower electronic states (126 atoms): 114 s on 16 vCPUs (AMD EPYC 9755).", "HSE06-D3(BJ) single point in our DFT code, with a search for lower electronic states (126 atoms): 1,635 s on 16 vCPUs (AMD EPYC 9755).", "ωB97M-V single point in our DFT code, with a search for lower electronic states (126 atoms): 2,800 s on 16 vCPUs (Intel Xeon).", "rev-vdW-DF2 single points on 4 structures in our DFT code, with a search for lower electronic states (139 atoms): 490 s on 16 vCPUs (Intel Xeon).", "RPBE single points on 4 structures in our DFT code, with a search for lower electronic states (139 atoms): 274 s on 16 vCPUs (AMD EPYC 9R45).", "HSE06-D3(BJ) single points on 4 structures in our DFT code, with a search for lower electronic states (139 atoms): 3,776 s on 16 vCPUs (Intel Xeon).", "ωB97M-V single points on 4 structures in our DFT code, with a search for lower electronic states (139 atoms): 19,239 s on 16 vCPUs (Intel Xeon).", "r²SCAN+rVV10 force constants by finite differences in our DFT code, 5 runs (126 to 139 atoms): 944 to 2,973 s each on 16 vCPUs (AMD EPYC, AMD EPYC 9755, Intel Xeon).", "r²SCAN+rVV10 force constants by finite differences in our DFT code, 2 runs (5 to 13 atoms): 141 to 209 s each on 8 vCPUs (AMD EPYC, AMD EPYC 9755)."]}